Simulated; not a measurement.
{"formula": "Ce2NpZrN6", "space_group": "P2_1/c", "property": "magnetic ground state among collinear orders", "method": {"name": "r²SCAN", "program": "dft", "known_error": "On compounds of Ce, Yb and the actinides in our tests, it told rightly whether a magnet has a net moment or is an antiferromagnet in 29 of 41, and gave moments to 30 of 43 that have no magnetic order."}, "notes": ["The moments are spins alone, and a site's is that within a sphere whose radius is about 0.4 of its atom's shortest bond.", "A label such as N1 counts that element's sites, in the structure's order.", "The values with spin–orbit coupling rest on a further run, with no atom moved and the spins started along c. All the others leave it out. A small change in an actinide's spin doesn't show that the coupling matters little.", "A partly filled 5f shell has several states in r²SCAN, and a calculation can end in one that is up to 0.1 eV per atom above the lowest, with another gap and another ranking of the magnetic orders.", "The moments on neptunium are the spins alone, without the orbital moment, which opposes the spin and is usually as large or larger. The real moments on neptunium, and their order, may be quite different, or they may vanish.", "r²SCAN puts the filled 5f levels of neptunium too high and the empty ones too low, so the real gap may be much wider than r²SCAN's.", "With spin–orbit coupling a gap in r²SCAN is usually too narrow, so it needn't be nearer the real one than the gap without."], "caution": "Some of these results are doubtful; see the notes after them.", "structure": {"cell": {"a": 5.726, "b": 5.841, "c": 10.053, "beta": 124.45}, "sites": [["Ce", "4e", 0.2383, 0.0442, 0.7473], ["Np", "2a", 0, 0, 0], ["Zr", "2d", 0.5, 0, 0.5], ["N", "4e", 0.1274, 0.1978, 0.4345], ["N", "4e", 0.2342, 0.6881, 0.4376], ["N", "4e", 0.3732, 0.0462, 0.2493]], "relaxed_in": "r²SCAN", "starting_structure": "a calculated one from the Alexandria database"}, "values": {"magnetic_order": "antiferromagnetic", "kind_of_order_is_decided_in_this_method": true, "net_moment_μB_per_formula_unit": 0.0, "site_moments_μB": {"Np": [1.05, -1.05], "N1": [0.04, -0.04], "N2": [0.05, -0.05], "N3": [0.03, -0.03]}, "with_spin_orbit": {"sizes_of_spin_moments_μB": {"Np": 0.96}}, "without_it_on_the_same_k_points": {"sizes_of_spin_moments_μB": {"Np": 1.05}}, "list_of_orders": [{"order": "the ground state's order (spins opposed in all of the Np–Np pairs at 5.73 Å, all at 5.81 Å and none at 5.84 Å)", "energy_meV_per_magnetic_atom": -2.8}, {"order": "spins opposed in all of the Np–Np pairs at 5.73 Å, half at 5.81 Å and 1/3 at 5.84 Å", "energy_meV_per_magnetic_atom": -2.0}, {"order": "spins opposed in all of the Np–Np pairs at 5.73 Å, none at 5.81 Å and 2/3 at 5.84 Å", "energy_meV_per_magnetic_atom": -2.0}, {"order": "spins opposed in none of the Np–Np pairs at 5.73 Å, half at 5.81 Å and 2/3 at 5.84 Å", "energy_meV_per_magnetic_atom": -1.6}, {"order": "parallel spins", "energy_meV_per_magnetic_atom": 0}]}, "ground_state": {"method": "r²SCAN", "program": "dft", "energy_above_hull_meV_per_atom": 27}, "notes_on_the_results": {"notes": ["By their coarse meshes of k-points, the list's energies can be several meV off.", "Spins are opposed in all of the Np–Np pairs at 5.73 Å and in all at 5.81 Å. The spins form alternating (1 0 −2) layers, 4.7 Å apart.", "This is the lowest state found from nine collinear starts. The list's distances and energies, per Np, are from rougher runs with fewer k-points, on the structure relaxed from parallel spins. With the full k-points, and relaxed only where that promised a gain, this state lies 2.8 meV per Np below parallel spins. Relaxing this order promised next to no gain, so its structure is the one to which the parallel start relaxed. The list leaves out further states, from −0.6 up.", "The ground state's band edges weren't searched for again with spin–orbit coupling, so its gap with that may be too wide."]}}